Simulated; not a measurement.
{"formula": "Mg7In2Ga2", "space_group": "C2/m", "property": "electric field gradients and quadrupole couplings", "method": {"name": "r²SCAN", "program": "dft", "known_error": "In our tests on 74 crystals, 83 quadrupole couplings of various elements lay typically 10% from the measured ones, and within 25% four times in five, though small ones can be far off."}, "notes": ["The gradients are for atoms at rest. Vzz is the tensor's principal value of largest size. A coupling is the size of eQVzz/h, for the isotope's tabulated quadrupole moment Q (Stone, IAEA, INDC(NDS)-0833, 2021). A site's number counts its element's sites in the structure's order.", "Spin–orbit coupling is left out, which can move the gradients at and beside In. In our tests it moved some heavy elements' by next to nothing, and Bi's in Bi₂Se₃ by over half."], "caution": "Some of these results are doubtful; see the notes after them.", "values": {"sites": {"Mg1": {"Vzz_1e21_V_per_m2": -0.81, "asymmetry": 0.43, "isotope": "25Mg", "quadrupole_coupling_size_MHz": 3.9, "highest_NQR_line_MHz": 1.13}, "Mg2": {"Vzz_1e21_V_per_m2": -0.57, "asymmetry": 0.62, "isotope": "25Mg", "quadrupole_coupling_size_MHz": 2.75, "highest_NQR_line_MHz": 0.774}, "Mg3": {"Vzz_1e21_V_per_m2": 0.71, "asymmetry": 0.94, "isotope": "25Mg", "quadrupole_coupling_size_MHz": 3.39, "highest_NQR_line_MHz": 0.907}, "In": {"Vzz_1e21_V_per_m2": 6.97, "asymmetry": 0.26, "isotope": "115In", "quadrupole_coupling_size_MHz": 130, "highest_NQR_line_MHz": 21.6}, "Ga": {"Vzz_1e21_V_per_m2": -5.79, "asymmetry": 0.91, "Vzz_axis": "along a", "isotope": "69Ga", "quadrupole_coupling_size_MHz": 23.9, "highest_NQR_line_MHz": 13.5}}}, "structure": {"cell": {"a": 6.968, "b": 8.524, "c": 8.458, "beta": 107.35}, "sites": [["Mg", "2a", 0, 0, 0], ["Mg", "4i", 0.1173, 0, 0.3731], ["Mg", "8j", 0.2126, 0.3117, 0.1673], ["In", "4h", 0, 0.303, 0.5], ["Ga", "4i", 0.3957, 0, 0.1851]], "relaxed_in": "r²SCAN", "starting_structure": "a calculated one from the Alexandria database"}, "ground_state": {"method": "r²SCAN", "program": "dft", "energy_above_hull_meV_per_atom": 71, "magnetic_order": "none"}, "notes_on_the_results": {"notes": ["By Löwdin's projections, Ga's p orbital along the axis of Vzz holds 1.24 electrons, and the two across it 0.99 each on average. These counts move charge from anions to cations, so they compare only between sites with like neighbours, and to about 0.03 electron. In our tests such counts followed large changes of a gradient, but not always those of about 10%.", "At Mg1, Mg2, Mg3 and In, a coarser mesh of k-points may change the gradient by up to a quarter, or by 0.04 × 10²¹ V/m² where it is small.", "Where the asymmetry is near 1, Vzz's sign and axis say little."]}, "run_times": {"this_property": ["r²SCAN single point with electric field gradients, 2 runs (11 atoms): 14 s (360 k-points) and 20 s (800 k-points) on 16 vCPUs (AMD EPYC).", "r²SCAN single point (11 atoms, 360 k-points): 16 s on 16 vCPUs (AMD EPYC).", "Together these used 13 vCPU-minutes."]}}